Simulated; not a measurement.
{"formula": "Ni6Sb", "space_group": "R-3m", "property": "plasma frequency and Fermi velocity", "method": {"name": "r²SCAN", "program": "The DFT code and BoltzTraP2 26.3.1", "known_error": "In our tests on 28 metals, its plasma frequencies missed the measured ones by 13% in the median and were mostly too high, most of all in the magnets Fe and FeSn, at 1.7 and 2.6 times the measured."}, "notes": ["BoltzTraP2 interpolated the bands from 1887 irreducible k-points. The sums over the Fermi surface are at 300 K, without spin–orbit coupling. The plasma frequency is Drude's, unscreened. All electrons are taken to have one mean free path λ, which isn't calculated. Correlations that make electrons heavier are left out."], "caution": "The crystal's structure or ground state is in some doubt; see the notes after the results.", "structure": {"cell": {"a": 4.033, "c": 17.427}, "sites": [["Ni", "6c", 0, 0, 0.1449], ["Ni", "6c", 0, 0, 0.2826], ["Ni", "6c", 0, 0, 0.4338], ["Sb", "3a", 0, 0, 0]], "relaxed_in": "r²SCAN", "starting_structure": "a calculated one from the Alexandria database"}, "values": {"plasma_frequency_eV": 3.75, "rms_fermi_velocity_1e5_m_per_s": 2.68, "resistivity_times_mean_free_path_1e-16_ohm_m2": 10.8, "lowest_plasma_frequency_eV": 2.74, "highest_plasma_frequency_eV": 4.17, "resistivity_times_mean_free_path_along_best_axis_1e-16_ohm_m2": 8.88, "resistivity_times_mean_free_path_along_worst_axis_1e-16_ohm_m2": 18.6}, "ground_state": {"method": "r²SCAN", "program": "dft", "energy_above_hull_meV_per_atom": 115, "magnetic_order": "none", "kind_of_order_is_decided_in_this_method": false}, "notes_on_the_results": {"notes": ["The plasma frequency is 4.17 eV in the ab plane and 2.74 along c, with a root mean square of 3.75. On their own k-mesh, these sums have 0.88 states per eV and atom at the Fermi level.", "The resistivity times λ is 8.88 × 10⁻¹⁶ Ω m² in the ab plane and 18.6 along c, with a harmonic mean of 10.8.", "The remaining notes are on the crystal's structure and ground state.", "The magnetic order is undecided, since the lowest states are too close to rank with confidence."]}, "run_times": {"this_property": ["r²SCAN single point with band energies, 5 runs (7 atoms, 675 k-points): from 15 s (bands at 133 k-points) to 31 s (bands at 320 k-points) on 4 vCPUs (AMD EPYC), summing to 1.9 min.", "r²SCAN single point with band energies, 3 runs (7 atoms, 675 k-points): from 12 s (bands at 944 k-points) to 13 s (bands at 786 k-points) on 16 vCPUs (AMD EPYC), summing to 37 s.", "BoltzTraP2, band interpolation and Boltzmann transport, 4 runs (7 atoms, 8 bands): from 7 s (133 irreducible k-points) to 27 s (1,887 irreducible k-points) on 4 vCPUs (AMD EPYC), summing to 53 s.", "Together these used 21 vCPU-minutes."]}}